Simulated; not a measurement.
{"formula": "Ag2CdGeTeSe3", "space_group": "Cm", "property": "point defect", "of": {"defect": "N on Se's site", "site": ["Se", "2a", 0.8499, 0, 0.7087]}, "method": {"name": "HSE06 supercell at one k-point, with the atoms held where r²SCAN+rVV10 left them after a search in PBEsol, and corrected for its size", "program": "VASP 6.6.1, with our DFT code for the band gap and the permittivities, and pydefect 0.10.1 for the correction", "known_error": "Only two deep acceptors' levels were checked, which were 0.06 and 0.13 eV deeper than measured."}, "notes": ["Charges from +1 to −1 were calculated, in a supercell of 48 atoms whose images lie 11.2 Å apart. There, at one mean-value k-point, away from Γ, VASP relaxed eleven defect structures with PBEsol, and then, with r²SCAN+rVV10, the best at each charge that the defect held. A relaxation stops, often at its first step in the second functional, once it is predicted to gain under 4 meV more in the first or 8 meV in the second, and that gain is counted. One that runs out of steps may have up to 50 meV left. The size correction (after Kumagai and Oba) uses a static permittivity of 10.6 to 11.8 by axis, from our DFT code's perturbation theory with r²SCAN. That functional gives this crystal a direct gap of only 0.20 eV, so the permittivity is a rough one, from a coarse k-mesh that avoids the points of high symmetry. Of two sites it is on the one that is lowest at a charge of −1, by 0.10 eV in PBEsol. Its other charges were started only there, and on another site its levels may differ.", "Only the nearest neighbours are listed, so longer bonds may be left out.", "The remaining notes are on the crystal's structure and ground state.", "r²SCAN+rVV10 puts Cu's and Ag's filled d levels too high, so such a compound's gap is typically 0.6 to 1.1 eV too narrow, and can close."], "caution": "Some of these results are doubtful; see the notes after them.", "values": {"host_band_gap_eV": 0.7, "stable_charges": [0, -1], "transition_levels": [{"charges": "0/-1", "above_valence_band_eV": null, "below_conduction_band_eV": null}]}, "structure": {"cell": {"a": 8.529, "b": 8.358, "c": 7.38, "beta": 124.12}, "sites": [["Ag", "4b", 0, 0.2287, 0], ["Cd", "2a", 0.4705, 0, 0.4801], ["Ge", "2a", 0.9653, 0, 0.4816], ["Te", "2a", 0.3313, 0, 0.7476], ["Se", "2a", 0.8499, 0, 0.7087], ["Se", "4b", 0.3644, 0.2721, 0.2451]], "relaxed_in": "r²SCAN+rVV10", "starting_structure": "a calculated one from the Open Quantum Materials Database"}, "ground_state": {"method": "r²SCAN+rVV10", "program": "our DFT code", "energy_above_hull_meV_per_atom": 40, "magnetic_order": "none"}, "notes_on_the_results": {"notes": ["VASP then ran HSE06 on two of the defect's structures and on the perfect cell, with the atoms held. Those are the states that were stable in r²SCAN or might become so, and the hybrid hasn't tested any other charge. The valence-band top is the perfect cell's highest level, moved by r²SCAN's step from its k-point to the true top, and the gap of 0.7 eV is HSE06's by our DFT code. These values leave out spin–orbit coupling, which narrows the ground state's gap by 0.05 eV.", "A carrier that is widely spread in r²SCAN isn't shown to be localised in the hybrid. In so small a cell its exchange with itself and the size correction then make its level too deep, so that isn't settled. In our tests such acceptors came out 0.15 to 0.35 eV deeper than measured.", "As the Fermi level rises through the gap, the defect's charge goes from 0 to −1. (0/−1) isn't settled, and came out 0.18 eV above the valence-band top and 0.52 eV below the conduction-band bottom. No positive state was found to be stable in the gap.", "Counting from the valence-band top, the study from r²SCAN+rVV10's energies, in the same gap, has (0/−1) shallow, about 0.034 eV from the valence-band top by a hydrogen-like model.", "At a charge of −1, it has 1 Ge at 1.80 Å, 1 Cd at 2.20 Å and 2 Ag at 2.22 Å, where Se had 1 Ge at 2.37 Å, 2 Ag at 2.61 Å and 1 Cd at 2.68 Å, and lies 0.3 Å off the site. At a charge of 0, with one unpaired electron and 36% of the atoms' spin on one N, it has 1 Ge at 1.83 Å, 2 Ag at 2.19 Å and 1 Cd at 2.24 Å, where Se had 1 Ge at 2.37 Å, 2 Ag at 2.61 Å and 1 Cd at 2.68 Å, and lies 0.3 Å off the site."]}, "run_times": {"this_property": ["Our DFT code, r²SCAN single point, 2 runs (8 atoms): 15 s (45 k-points) and 33 s (180 k-points) on 4 vCPUs (Intel Xeon).", "Our DFT code, r²SCAN single point with band energies (8 atoms, 96 k-points, bands at 194 k-points): 19 s on 16 vCPUs (AMD EPYC).", "Our DFT code, r²SCAN single point with band energies, 3 runs (8 atoms): from 17 s (96 k-points, bands at 5 k-points) to 20 s (100 k-points, bands at 4 k-points) on 4 vCPUs, summing to 56 s.", "Our DFT code, HSE06 single point with band energies, 2 runs (8 atoms, 75 k-points): 2.3 min (bands at 1 k-point) and 3.0 min (bands at 5 k-points) on 16 vCPUs (AMD EPYC).", "Our DFT code, HSE06 single point (8 atoms, 75 k-points): 2.0 min on 16 vCPUs (AMD EPYC).", "Our DFT code, r²SCAN DFPT permittivity and Born charges with their ground state (8 atoms, 36 k-points): 2.0 min on 16 vCPUs (AMD EPYC).", "Our DFT code, r²SCAN DFPT Γ-point phonons with their ground state (8 atoms, 36 k-points): 11 min on 16 vCPUs (AMD EPYC).", "pydefect, finite-size charge corrections, 12 runs: 2 to 3 s each on 4 vCPUs (AMD EPYC), summing to 28 s.", "Its runs, timed or not, include those on the perfect crystal, and the semilocal search for the defect's structures."]}}